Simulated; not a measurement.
{"property": "formation energy and charge levels of a defect in a 2D semiconductor or insulator", "host": "monolayer PtS₂ (1T)", "formula": "PtS2", "defect": "Ir on a site of Pt", "symbol": "Ir_Pt", "series": ["Atoms on a site of Pt, in monolayer PtS₂, with what is put in changing", "Monolayers with Ir on the site of a cation, with the host changing"], "method": "Plane-wave PAW DFT in our DFT code, on a free-standing monolayer that repeats only in its plane, with no symmetry and no vibrations. r²SCAN+rVV10 made 55 rough relaxations in a cell of 36 sites at one k-point, from different sites, remade bonds, random moves and net spins, and from the lowest neutral shapes among 120 relaxations in the learned potential PET-MAD and in another. r²SCAN+rVV10 relaxed the lowest few at each charge in the main cell of 75 sites at Γ, and HSE06, which has no dispersion here, relaxed the lowest few of those, and each charge's shape at the next. r²SCAN+rVV10 also tried HSE06's lowest. rev-vdW-DF2 relaxed only r²SCAN+rVV10's lowest, or failing that HSE06's. Each of these three functionals has its own lattice, which is held. Forces were brought under 0.025 eV/Å. The charges from −2 to +2 were tried. The screened hybrid is a single point on HSE06's structure. It is r²SCAN with a share of exact exchange that follows the sheet's calculated screening, from 7% at short range to 100% at long range. Spin–orbit coupling is only in the values that name it, which are single points with any moment along the normal. Each listed charge's lowest state in the main cell was tested by our DFT code's search for lower electronic states. A charged cell is corrected to a lone defect by our own form of the dielectric-slab correction (after Komsa and others, Phys. Rev. X 4, 031044), with r²SCAN+rVV10's static polarisabilities and the far atoms' potentials.", "lab_check_and_known_error": "This kind missed its lab check for levels, sites and ionisation energies, and passed it for the type of doping. The levels were measured by tunnelling in Mo and W dichalcogenides on substrates, while these sheets are free, and are themselves uncertain by 0.1 to 0.35 eV. With spin–orbit shifts added, HSE06's one-electron levels missed 21 measured depths by 0.30 eV on average (14% of the gap, against a mark of 10%), mostly by being shallower, and ordered 87% of clearly different pairs rightly. Its charge transition levels missed 12 by 0.29 eV (15%), the screened hybrid's by 0.27 (14%), and both ordered only 55% rightly. HSE06 had the measured type of doping in 24 of 26 cases, and the site, shape or spin in 10 of 14, some of them measured on thicker crystals, and two hosts' ionisation energies missed by 3% on average. Before doubtful measurements were set aside those were 25 of 29, 10 of 15 and, for three hosts, 6%. No formation energy was checked against a measurement. In r²SCAN+rVV10, and mostly in Mo and W dichalcogenides, a cell about twice as large moved formation energies and levels by 0.02 eV on average (under 1% of the mean energy or gap), though a shallow carrier's can move by 0.2. In that functional VASP repeated 49 formation energies to 0.02 eV on average (0.7% of their mean size), and 99 levels to under 0.01 eV (0.3% of the gap). In 59 cases from across this kind, a search with three times the starts found an HSE06 state that was over 0.1 eV lower (4% of a typical gap) at 10 of 195 charges, by up to 0.85 eV, though at none in a Mo or W dichalcogenide.", "definitions": "A defect counts as named while its guests stay near their sites and no other atom leaves its own by most of a bond. Other defects of the same atoms, such as swaps, weren't searched in full. Charge transition levels are thermodynamic, between the lowest shapes and spins found at each charge, and include the weakly screened energy of charging a sheet in vacuum. Of the band gaps, only the screened hybrid's and G₀W₀'s have that energy too, so a level just beyond another method's edge (a negative depth) can be inside a free sheet's gap. The screened hybrid's depths can be a few tenths of an eV too large, as its gap is mostly wider than G₀W₀'s and lacks spin–orbit coupling. A substrate or a dielectric would narrow the gap, and make donors and acceptors shallower. A carrier spreads over the cell if its mean weight on the outer half of the atoms is over 60% of that on all. A charge that is only such a carrier isn't counted, and a method that doesn't hold a charge has no value for its levels. A defect that is positive at mid-gap acts as a donor, and one that is negative as an acceptor, while a neutral one may still be a deep trap. There two charges are given where a level lies within 0.1 eV, and a neutral defect's spread carrier counts as given up. The screening length is 2π times the in-plane polarisability. One-electron levels are Kohn–Sham eigenvalues above that method's valence band, aligned by the far atoms with no charge correction. They're among the ten bands on either side of the last filled one, less those that spread over the cell. Without spin or spin–orbit coupling each holds two electrons. HSE06's solid reservoirs have r²SCAN+rVV10's cells, which are scaled to its own minimum unless they hold layers, chains or molecules. In a limit that is rich in one of the host's elements, the monolayer sets the other's, and no further compound is considered. A method in which the monolayer is unstable against its elements has no such limits. Heights count from the bent sheet, and nearest atoms are in Å from the defect's middle, with z along the normal. Moments are Hirshfeld's. A small v is a vacancy.", "notes": ["HSE06 suits metals poorly, so its formation energies that rest on metallic Pt are less sure, though the levels don't rest on that. In HSE06, r²SCAN+rVV10 and rev-vdW-DF2 that metal has a cohesion of about 4.9, 6.1 and 5.9 eV an atom.", "HSE06 suits metals poorly, so its formation energies that rest on metallic Ir are less sure, though the levels don't rest on that. In HSE06, r²SCAN+rVV10 and rev-vdW-DF2 that metal has a cohesion of about 6.4, 7.6 and 7.7 eV an atom.", "In HSE06 the level to the charge +2 lies well inside the valence band, and isn't listed.", "At the charge -2, r²SCAN+rVV10 didn't hold a further electron at the defect."], "host_values": {"lattice_constants_Å": {"HSE06": [3.525], "r²SCAN+rVV10": [3.524], "rev-vdW-DF2": [3.551]}, "bonds_in_HSE06_Å": {"Pt–S": [2.38]}, "band_gap_eV": {"HSE06": 2.69, "screened hybrid": 3.16, "r²SCAN+rVV10": 2.06, "rev-vdW-DF2": 1.76, "r²SCAN+rVV10 with spin–orbit coupling": 2.02, "G₀W₀ from r²SCAN, on HSE06's structure": 3.03}, "valence_band_from_the_vacuum_eV": {"HSE06": -7.02, "screened hybrid": -7.26, "r²SCAN+rVV10": -6.68, "rev-vdW-DF2": -6.56, "r²SCAN+rVV10 with spin–orbit coupling": -6.6}, "static_screening_length_in_r²SCAN+rVV10_Å": 37.1, "carriers_trapped_by_the_perfect_sheet": {"about": "In the same cells and methods, the sheet with no defect was searched for a pair of holes or of electrons that traps itself, from joined atoms and broken bonds, and in HSE06 for a single carrier, from a few distortions. A positive depth means that they are lower trapped than in the band, and a negative one that the state is metastable. No barrier to trapping was calculated, and none of this was checked against a measurement.", "states": [{"carriers": "an electron", "structure_in_HSE06": "No bond is made or broken. The largest moment is 0.37 μB, on Pt.", "transition": "(0/-1)", "below_the_conduction_band_eV": {"HSE06": -0.29, "screened hybrid": 0.0}}, {"carriers": "a hole", "structure_in_HSE06": "No bond is made or broken. The largest moment is 0.27 μB, on S.", "transition": "(+1/0)", "above_the_valence_band_eV": {"HSE06": -0.38}}]}, "formation_energy_eV_per_formula_unit": {"HSE06": -1.43, "r²SCAN+rVV10": -1.1, "rev-vdW-DF2": -0.99}}, "formation_energy_when_neutral_eV": {"from fcc Ir and fcc Pt": {"HSE06": 0.74, "r²SCAN+rVV10": 0.71, "rev-vdW-DF2": 0.71}, "on the two limits": "They are lower bounds, since a guest's own compounds with the host's elements may form first, which can raise them by several eV.", "Pt-rich, with Ir from fcc Ir": {"HSE06": 0.74, "r²SCAN+rVV10": 0.71, "rev-vdW-DF2": 0.71}, "S-rich, with Ir from fcc Ir": {"HSE06": -0.7, "r²SCAN+rVV10": -0.39, "rev-vdW-DF2": -0.28}}, "charge_with_the_Fermi_level_at_mid_gap": {"HSE06": "-1", "screened hybrid": "-1", "r²SCAN+rVV10": "-1", "rev-vdW-DF2": "0 or -1"}, "charges_stable_within_the_gap": {"HSE06": [0, -1], "screened hybrid": [1, 0, -1]}, "charge_transition_levels": [{"transition": "(+1/0)", "from_the_vacuum_eV": {"HSE06": -7.09, "screened hybrid": -6.99, "r²SCAN+rVV10": -6.83, "rev-vdW-DF2": -6.73, "r²SCAN+rVV10 with spin–orbit coupling": -6.8}, "above_the_valence_band_eV": {"HSE06": -0.07, "screened hybrid": 0.27, "r²SCAN+rVV10": -0.15, "rev-vdW-DF2": -0.17, "r²SCAN+rVV10 with spin–orbit coupling": -0.2}, "below_the_conduction_band_eV": {"HSE06": 2.76, "screened hybrid": 2.89, "r²SCAN+rVV10": 2.21, "rev-vdW-DF2": 1.93, "r²SCAN+rVV10 with spin–orbit coupling": 2.22}}, {"transition": "(0/-1)", "from_the_vacuum_eV": {"HSE06": -5.95, "screened hybrid": -5.86, "r²SCAN+rVV10": -5.75, "rev-vdW-DF2": -5.75, "r²SCAN+rVV10 with spin–orbit coupling": -5.64}, "above_the_valence_band_eV": {"HSE06": 1.07, "screened hybrid": 1.4, "r²SCAN+rVV10": 0.93, "rev-vdW-DF2": 0.82, "r²SCAN+rVV10 with spin–orbit coupling": 0.96}, "below_the_conduction_band_eV": {"HSE06": 1.62, "screened hybrid": 1.76, "r²SCAN+rVV10": 1.13, "rev-vdW-DF2": 0.94, "r²SCAN+rVV10 with spin–orbit coupling": 1.05}}], "agreement_of_the_methods": "HSE06, r²SCAN+rVV10 and rev-vdW-DF2 agree on the sign of the formation energy from the elements, and span 0.03 eV, or 4% of the largest. HSE06, screened hybrid, r²SCAN+rVV10 and rev-vdW-DF2 agree on its charge at mid-gap, though a level lies close to there. From the vacuum, the 4 functionals' (+1/0) levels span 0.36 eV, or 13% of HSE06's gap. From the vacuum, the 4 functionals' (0/-1) levels span 0.20 eV, or 7% of HSE06's gap.", "states": [{"charge": 1, "method": "HSE06", "net_spin_μB": 2, "structure": "One Ir lies 0.19 Å along the normal and 0.08 Å sideways from a site of Pt, with 6 S at 2.30 (×3), 2.40 (×2) and 2.46 Å.", "largest_moments_μB": ["Ir 0.62", "S 0.24", "S 0.24", "S 0.12", "S 0.09", "S 0.09"], "Bader_charges_e": ["Ir +0.71"], "one_electron_levels_in_the_gap_eV": {"HSE06": ["2.65: up, empty, 59% on S, 39% on Pt", "0.60: down, empty, 59% on S, 26% on Ir, 15% on Pt", "0.76: down, empty, 58% on S, 28% on Ir, 14% on Pt"], "r²SCAN+rVV10 with spin–orbit coupling": ["0.22: empty", "0.27: empty", "2.01: empty"]}, "charge_correction_eV": 0.79, "nearest_atoms": ["Ir 0.00 0.00 0.24", "S -1.78 1.02 -1.12", "S -0.06 2.08 1.23", "S -1.83 -0.99 1.23", "S -0.06 -1.95 -1.16", "S 1.66 1.02 -1.16", "S 1.74 -1.01 1.36", "Pt 3.46 0.03 0.04", "Pt 1.70 -3.01 0.04", "Pt 1.69 3.09 0.03", "Pt -1.83 -3.01 0.03", "Pt -1.84 3.10 0.06", "Pt -3.60 0.04 0.06"], "next_states_found": [{"higher_by_eV": {"HSE06": 0.06}, "net_spin_μB": 0, "structure": "One Ir lies 0.20 Å along the normal and 0.08 Å sideways from a site of Pt, with 6 S at 2.30 (×3), 2.41 (×2) and 2.46 Å. Its moments are opposed (a broken-symmetry state), so this isn't a true gap between multiplets."}]}, {"charge": 0, "method": "HSE06", "net_spin_μB": 1, "structure": "One Ir lies on a site of Pt, with 6 S at 2.36 (×3) and 2.38 (×3) Å.", "largest_moments_μB": ["Ir 0.57", "S 0.06"], "Bader_charges_e": ["Ir +0.75"], "one_electron_levels_in_the_gap_eV": {"HSE06": ["0.01 (×2): up, filled, 68% on S, 20% on Pt, 12% on Ir", "0.09 (×2): down, filled, 66% on S, 18% on Pt, 16% on Ir", "0.93: down, empty, 47% on Ir, 37% on S, 16% on Pt"], "r²SCAN+rVV10 with spin–orbit coupling": ["0.01 (×2): filled", "0.07 (×3): filled", "0.14: filled", "0.26: filled", "0.43: empty"]}, "nearest_atoms": ["Ir 0.00 0.00 -0.03", "S 1.76 1.02 -1.22", "S -1.75 -1.01 1.21", "S 0.00 -2.04 -1.22", "S -0.01 2.03 1.21", "S 1.76 -1.02 1.21", "S -1.77 1.02 -1.22", "Pt 1.76 3.06 -0.01", "Pt -1.76 -3.05 0.00", "Pt -3.53 0.00 0.00", "Pt 3.53 0.00 -0.01", "Pt -1.77 3.06 -0.01", "Pt 1.77 -3.06 -0.01"]}, {"charge": -1, "method": "HSE06", "net_spin_μB": 0, "structure": "One Ir lies on a site of Pt, with 6 S at 2.37 Å.", "Bader_charges_e": ["Ir +0.61"], "one_electron_levels_in_the_gap_eV": {"HSE06": ["0.07 (×2): filled, 78% on S, 19% on Pt", "0.13: filled, 87% on S, 11% on Pt", "0.40 (×2): filled, 54% on S, 31% on Ir, 14% on Pt", "0.45: filled, 43% on S, 38% on Ir, 19% on Pt"], "r²SCAN+rVV10 with spin–orbit coupling": ["0.11 (×2): filled", "0.19 (×2): filled", "0.33 (×2): filled", "0.36 (×2): filled", "0.74 (×2): filled"]}, "charge_correction_eV": 0.81, "nearest_atoms": ["Ir 0.00 0.00 0.00", "S 1.76 1.02 -1.21", "S 1.76 -1.02 1.21", "S 0.00 -2.04 -1.21", "S 0.00 2.04 1.21", "S -1.76 -1.02 1.21", "S -1.76 1.02 -1.21", "Pt -1.76 3.05 0.00", "Pt 1.76 -3.05 0.00", "Pt 3.52 0.00 0.00", "Pt 1.76 3.05 0.00", "Pt -1.76 -3.05 0.00", "Pt -3.53 0.00 0.00"]}], "run_times": ["r²SCAN+rVV10 single point in our DFT code (36 atoms): 13 s on 4 vCPUs (AMD EPYC).", "r²SCAN+rVV10 rough relaxations of the search, up to eight in turn, in our DFT code, 15 runs (36 atoms): 30 to 1,255 s each on 4 vCPUs (AMD EPYC, Intel Xeon).", "relaxations with a learned potential, and not DFT (36 atoms): 8 s on one shared H100.", "relaxations with the learned potential PET-MAD, and not DFT (36 atoms): 59 s on 16 vCPUs (AMD EPYC).", "r²SCAN+rVV10 single point in our DFT code, 6 runs (75 atoms): 23 to 170 s each on 16 vCPUs (AMD EPYC, AMD EPYC 9755).", "r²SCAN+rVV10 relaxation in our DFT code, 8 runs (75 atoms): 36 to 195 s each on 16 vCPUs (AMD EPYC, Intel Xeon).", "HSE06 single point in our DFT code (75 atoms): 12 s on one H200.", "HSE06 relaxation in our DFT code, 4 runs (75 atoms): 10 to 20 s each on one H200.", "HSE06 relaxation in our DFT code (75 atoms): 508 s on 16 vCPUs (AMD EPYC).", "HSE06 search for a lower electronic state in our DFT code (75 atoms): 2,373 s on 32 vCPUs (Intel Xeon).", "r²SCAN+rVV10 search for a lower electronic state in our DFT code, 5 runs (75 atoms): 83 to 707 s each on 16 vCPUs (AMD EPYC, Intel Xeon).", "screened hybrid single point in our DFT code (75 atoms): 20 s on one H200.", "screened hybrid single point with a search for a lower electronic state in our DFT code (75 atoms): 74 s on one H100.", "rev-vdW-DF2 single point in our DFT code (75 atoms): 12 s on 16 vCPUs (AMD EPYC).", "rev-vdW-DF2 relaxation with a search for a lower electronic state in our DFT code, 4 runs (75 atoms): 24 to 135 s each on 16 vCPUs (AMD EPYC).", "r²SCAN+rVV10 spin–orbit single point in our DFT code (75 atoms): 12 s on one H200.", "r²SCAN+rVV10 spin–orbit single point with a search for a lower electronic state in our DFT code (75 atoms): 31 s on one H100.", "HSE06 search for a lower electronic state in our DFT code, 3 runs (75 atoms): 24 to 45 s each on one H200.", "screened hybrid single point with a search for a lower electronic state in our DFT code, 3 runs (75 atoms): 32 to 86 s each on one H200.", "r²SCAN+rVV10 spin–orbit single point with a search for a lower electronic state in our DFT code, 3 runs (75 atoms): 15 to 23 s each on one H200."]}